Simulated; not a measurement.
{"material": "amorphous SiO₂/largely crystalline HfO₂ with an oxide layer of 50% Pm and 50% Zr, at 3.6×10¹⁴ cations/cm²", "family": "thinner and thicker dipole layers between amorphous silica and largely crystalline hafnia", "design": {"dopant": "Pm", "codopant": "Zr", "share": 50, "cations": 4}, "added_cations_1e14_per_cm2": {"Pm": 1.81, "Zr": 1.81}, "method": "Learned potentials made this structure. NEP89 quenched the two films, and PET-MAD relaxed them, and then, with every mass set to 25 u, melted the middle of the stack at 5000 K, held it at 3200 K for 4.5 ps, cooled it to 1400 K in 9 ps and then to 100 K, and relaxed it. r²SCAN in our DFT code at 500 eV (PAW, Γ point, dipole correction) then relaxed it for up to 12 steps, towards 0.12 eV/Å. Atoms tagged 0 stayed where the potentials put them, and those tagged 2 moved as one body. The undoped stacks' and crystalline oxides' values were calculated beforehand in our DFT code, with the same PAW files. A threshold shift is the vacuum step of a blank, which is the same stack with a layer of HfO₂, less this stack's. The learned potential is poor for open 4f shells, so it melted La in place of Pm, and only the DFT relaxation tells the two apart. There Pm is trivalent, with its 4f electrons held in the core, so their levels are left out of the gap. The blank's layer has as many cations as this one. What HSE06 adds to the blank is taken from a blank with eight. No cell was tested for whether bonds still join the silica to the hafnia.", "check_against_measurements": "At this dose the method failed its check. With La, Al and Y, mean shifts from the blank were 0.165 V off, where predicting no shift gives 0.166, though the three came out in the measured order. From the stack with no layer, which wasn't the check's zero, they were 0.05 V off. The measured values were interpolated or scaled from other doses, and the other elements and quantities are unchecked at this one. No measured shift was compared for Pm. No measured shift was compared for Zr.", "limits": "There is no silicon channel, gate metal or fixed charge, and the layer was put at the interface by hand. The potentials have no explicit long-range electrostatics. PET-MAD's energies favour large dipoles more than r²SCAN's do, so it probably exaggerates differences between layers. The slab's free faces can set its gap. The melt's height is fixed by an assumed volume for each oxide, which the added thickness mostly repeats.", "note": "This is one small glass. Its step scatters from glass to glass by 0.6 to 1.2 V, depending on the layer, so only the mean of many is a prediction. A state's shares are as our DFT code divides it among the atoms, and another division would give other shares.", "caution": "Some of these results are doubtful; see the notes after them.", "zero_of_the_shifts": "The blank only adds HfO₂ to HfO₂, which should shift nothing, yet its vacuum step lies 0.21 ± 0.05 V from that of the stack with no layer, for an unknown cause. So the zero of these shifts is unsure by about that much, and those from the blank were mostly more negative than the measured ones.", "threshold_shift_of_all_cells_V": {"mean": -0.258, "standard_error": 0.069, "cells": 127, "mean_from_the_stack_with_no_layer": -0.045}, "r2SCAN": {"vacuum_step_hafnia_less_silica_eV": -1.304, "slab_gap_eV": 4.415, "highest_filled_state_shares": {"Si": 0.0, "O": 0.95, "Hf": 0.04, "Zr": 0.0, "Pm": 0.0}, "lowest_empty_state_shares": {"Si": 0.0, "O": 0.41, "Hf": 0.55, "Zr": 0.01, "Pm": 0.02}, "threshold_shift_V": -1.104, "largest_force_left_eV_per_angstrom": 0.114, "dopants": {"Pm": {"effective_coordination_number": 5.2, "oxygen_bond_angstrom": 2.353, "share_of_its_oxygens_on_Si": 0.27, "share_of_its_oxygens_on_Hf": 0.82}, "Zr": {"effective_coordination_number": 5.61, "oxygen_bond_angstrom": 2.092, "share_of_its_oxygens_on_Si": 0.25, "share_of_its_oxygens_on_Hf": 0.83}}, "Si_O_Si_bridges": 44, "oxygens_on_one_Si": 8, "O_O_bonds": 0}, "structure_from_the_learned_potentials": {"cell_angstrom": [10.5, 10.5, 28.0], "elements": "Si O O O O O Si O O O O O Si Si O Si O O O Si O O O Si O Si Si Si O O Si Si O Si Si Si O O O Si Si O Si O O Si O O O O O Si O Si O O O O Si O Si O Si O O O O O O O O O O O O O O O Hf Hf O O O O O Hf Hf Hf Hf O O O O O O O Hf O Hf Hf O Hf O Hf Hf O O O O O Hf O O O O O O Hf O O O Hf O O Hf Hf O Hf O O Hf O Hf Hf O Hf O O O O O O Hf Hf Zr O O O O Zr O O Pm O Pm", "tags": "11011111001111111000010010000111011000100000100000101010101000101110011111122212122121211121221121222221222111211212211212111112221221221112221111111111111", "positions_angstrom": [[1.185, 1.794, 11.452], [0.842, 1.962, 18.798], [5.498, 1.942, 7.798], [4.878, 7.575, 11.715], [7.596, 1.185, 12.872], [3.41, 8.076, 9.749], [2.436, 6.855, 9.357], [1.015, 0.267, 16.855], [8.62, 5.064, 6.698], [3.021, 6.167, 8.004], [2.336, 9.432, 15.027], [7.339, 3.177, 11.035], [4.782, 8.54, 10.448], [6.705, 2.425, 12.35], [3.786, 5.136, 12.263], [9.981, 5.301, 13.142], [6.249, 5.461, 11.071], [2.45, 4.68, 5.795], [6.457, 4.384, 8.027], [3.416, 8.642, 6.259], [3.221, 0.674, 7.438], [8.18, 5.483, 9.374], [1.993, 8.897, 7.055], [6.089, 3.212, 6.976], [9.641, 6.746, 13.751], [8.752, 9.887, 7.32], [2.376, 6.126, 6.49], [6.188, 8.374, 7.81], [5.011, 3.895, 5.972], [4.047, 1.838, 9.897], [2.253, 4.821, 11.738], [4.108, 0.981, 11.244], [9.232, 0.253, 6.021], [7.715, 4.795, 10.802], [10.052, 3.266, 15.676], [0.744, 7.982, 7.582], [3.233, 3.182, 7.791], [9.786, 8.64, 7.493], [0.996, 7.555, 9.111], [7.53, 5.58, 7.814], [8.826, 3.444, 6.6], [0.48, 1.343, 7.638], [0.002, 1.269, 6.079], [3.533, 9.895, 5.229], [2.186, 5.679, 10.39], [3.462, 3.5, 6.192], [7.404, 2.807, 6.128], [4.726, 8.61, 7.192], [8.807, 0.345, 8.64], [3.287, 2.171, 5.285], [2.569, 1.865, 15.196], [3.953, 1.818, 8.34], [0.516, 1.362, 12.831], [2.821, 0.724, 5.832], [1.915, 3.272, 11.447], [9.991, 2.781, 5.672], [5.114, 1.82, 12.246], [9.069, 2.975, 8.142], [5.157, 6.049, 12.108], [6.768, 6.92, 7.392], [9.789, 1.638, 8.699], [0.836, 6.633, 6.652], [6.171, 4.934, 14.464], [7.237, 9.408, 7.146], [4.766, 10.044, 11.004], [2.536, 0.795, 11.565], [0.129, 1.748, 10.154], [3.229, 7.18, 5.578], [1.272, 0.677, 5.318], [8.934, 5.02, 11.909], [9.945, 4.232, 14.392], [6.036, 8.448, 9.42], [0.894, 8.908, 18.616], [8.855, 5.334, 19.032], [6.038, 1.846, 18.996], [9.96, 5.387, 22.722], [1.903, 5.392, 22.761], [7.471, 3.644, 20.953], [1.223, 0.502, 14.601], [0.755, 0.137, 22.342], [0.827, 7.509, 16.467], [9.998, 3.636, 20.764], [1.904, 8.886, 22.761], [5.92, 6.191, 13.502], [4.705, 5.398, 22.703], [4.899, 0.078, 18.707], [3.336, 8.891, 21.227], [10.258, 3.724, 18.655], [2.327, 1.833, 17.393], [3.55, 8.915, 19.059], [4.706, 1.898, 22.705], [0.845, 5.44, 18.43], [9.997, 7.138, 20.765], [4.746, 7.143, 20.744], [3.517, 1.854, 19.136], [6.355, 7.182, 17.164], [8.588, 5.394, 21.249], [6.293, 0.087, 17.211], [8.588, 1.894, 21.249], [0.756, 7.139, 22.344], [7.474, 7.146, 20.954], [5.996, 0.146, 22.336], [4.705, 8.896, 22.701], [9.676, 7.95, 15.25], [0.757, 3.638, 22.344], [2.217, 0.138, 20.943], [4.745, 3.642, 20.748], [3.612, 0.232, 17.122], [8.996, 3.563, 16.933], [3.596, 5.383, 18.974], [5.998, 3.645, 22.336], [8.89, 7.187, 17.074], [8.859, 8.871, 19.08], [7.145, 5.396, 22.766], [7.197, 1.687, 15.501], [2.22, 3.642, 20.946], [9.961, 8.895, 22.721], [10.242, 0.148, 18.601], [9.953, 1.735, 15.185], [1.907, 1.888, 22.761], [8.848, 1.966, 19.096], [5.998, 7.146, 22.333], [6.072, 5.405, 18.903], [3.678, 3.35, 17.115], [4.874, 7.17, 18.63], [7.455, 8.91, 17.496], [0.902, 3.461, 16.616], [3.337, 1.891, 21.229], [7.148, 1.898, 22.771], [7.47, 0.148, 20.955], [4.947, 3.651, 18.702], [7.145, 8.897, 22.767], [3.336, 5.393, 21.229], [2.355, 8.998, 16.997], [2.217, 7.141, 20.942], [8.588, 8.897, 21.247], [6.079, 8.862, 19.006], [6.402, 3.562, 17.227], [3.604, 7.37, 16.997], [4.744, 0.144, 20.748], [9.965, 1.888, 22.717], [9.996, 0.135, 20.762], [10.304, 7.189, 18.566], [7.463, 1.801, 17.559], [8.383, 0.426, 14.595], [10.121, 9.694, 14.408], [6.457, 3.553, 13.528], [8.826, 0.147, 17.19], [7.427, 5.264, 15.375], [7.441, 5.433, 17.398], [7.878, 9.022, 15.348], [4.76, 4.565, 15.159], [4.85, 2.278, 15.209], [1.071, 5.337, 12.731], [2.557, 5.408, 16.624]]}, "structure_after_r2SCAN": {"cell_angstrom": [10.5, 10.5, 28.0], "elements": "Si O O O O O Si O O O O O Si Si O Si O O O Si O O O Si O Si Si Si O O Si Si O Si Si Si O O O Si Si O Si O O Si O O O O O Si O Si O O O O Si O Si O Si O O O O O O O O O O O O O O O Hf Hf O O O O O Hf Hf Hf Hf O O O O O O O Hf O Hf Hf O Hf O Hf Hf O O O O O Hf O O O O O O Hf O O O Hf O O Hf Hf O Hf O O Hf O Hf Hf O Hf O O O O O O Hf Hf Zr O O O O Zr O O Pm O Pm", "tags": "11011111001111111000010010000111011000100000100000101010101000101110011111122212122121211121221121222221222111211212211212111112221221221112221111111111111", "positions_angstrom": [[1.071, 1.856, 11.466], [0.228, 2.114, 18.774], [5.498, 1.942, 7.798], [4.674, 7.625, 11.659], [7.341, 1.29, 12.928], [3.351, 8.161, 9.644], [2.419, 6.882, 9.343], [0.449, 0.425, 16.865], [8.62, 5.064, 6.698], [3.021, 6.167, 8.004], [1.801, 9.523, 15.063], [7.113, 3.251, 11.084], [4.693, 8.61, 10.408], [6.462, 2.533, 12.413], [3.62, 5.193, 12.328], [9.749, 5.433, 13.124], [6.034, 5.526, 10.982], [2.45, 4.68, 5.795], [6.457, 4.384, 8.027], [3.416, 8.642, 6.259], [3.221, 0.674, 7.438], [8.094, 5.509, 9.397], [1.993, 8.897, 7.055], [6.089, 3.212, 6.976], [9.401, 6.881, 13.722], [8.752, 9.887, 7.32], [2.376, 6.126, 6.49], [6.188, 8.374, 7.81], [5.011, 3.895, 5.972], [3.999, 1.856, 9.896], [2.091, 4.902, 11.769], [3.977, 1.027, 11.259], [9.232, 0.253, 6.021], [7.514, 4.852, 10.801], [9.569, 3.407, 15.66], [0.744, 7.982, 7.582], [3.233, 3.182, 7.791], [9.786, 8.64, 7.493], [0.962, 7.545, 9.104], [7.53, 5.58, 7.814], [8.826, 3.444, 6.6], [0.48, 1.343, 7.638], [0.002, 1.269, 6.079], [3.533, 9.895, 5.229], [2.164, 5.733, 10.403], [3.462, 3.5, 6.192], [7.404, 2.807, 6.128], [4.726, 8.61, 7.192], [8.807, 0.345, 8.64], [3.287, 2.171, 5.285], [2.104, 1.956, 15.21], [3.953, 1.818, 8.34], [0.322, 1.411, 12.795], [2.821, 0.724, 5.832], [1.783, 3.34, 11.505], [9.991, 2.781, 5.672], [4.88, 1.913, 12.307], [9.069, 2.975, 8.142], [4.976, 6.111, 12.063], [6.768, 6.92, 7.392], [9.789, 1.638, 8.699], [0.836, 6.633, 6.652], [5.924, 5.095, 14.443], [7.237, 9.408, 7.146], [4.659, 10.098, 11.011], [2.404, 0.858, 11.55], [0.072, 1.791, 10.145], [3.229, 7.18, 5.578], [1.272, 0.677, 5.318], [8.699, 5.112, 11.919], [9.633, 4.398, 14.391], [5.986, 8.495, 9.42], [0.247, 9.071, 18.625], [8.187, 5.456, 19.027], [5.411, 2.002, 18.976], [9.278, 5.542, 22.71], [1.221, 5.548, 22.749], [6.789, 3.799, 20.941], [0.736, 0.599, 14.616], [0.073, 0.292, 22.33], [0.244, 7.585, 16.523], [9.316, 3.791, 20.752], [1.222, 9.041, 22.749], [5.806, 6.309, 13.412], [4.023, 5.554, 22.691], [4.295, 0.212, 18.709], [2.654, 9.046, 21.214], [9.616, 3.83, 18.665], [1.776, 1.99, 17.358], [2.909, 9.059, 19.062], [4.024, 2.053, 22.692], [0.18, 5.582, 18.512], [9.315, 7.293, 20.753], [4.064, 7.298, 20.732], [2.89, 2.054, 19.111], [5.748, 7.314, 17.15], [7.906, 5.549, 21.237], [5.722, 0.206, 17.257], [7.906, 2.049, 21.236], [0.074, 7.294, 22.331], [6.791, 7.301, 20.941], [5.314, 0.302, 22.324], [4.023, 9.051, 22.688], [9.137, 8.017, 15.258], [0.075, 3.793, 22.331], [1.535, 0.294, 20.931], [4.063, 3.797, 20.736], [3.018, 0.352, 17.16], [8.461, 3.638, 16.889], [2.922, 5.524, 18.983], [5.316, 3.8, 22.324], [8.297, 7.333, 17.102], [8.214, 9.051, 19.061], [6.463, 5.551, 22.754], [6.5, 1.766, 15.484], [1.538, 3.797, 20.934], [9.278, 9.05, 22.708], [9.629, 0.324, 18.573], [9.446, 1.893, 15.125], [1.225, 2.043, 22.749], [8.21, 2.105, 19.081], [5.316, 7.301, 22.321], [5.414, 5.555, 18.896], [3.121, 3.562, 17.047], [4.259, 7.32, 18.625], [6.844, 9.027, 17.473], [0.386, 3.626, 16.63], [2.655, 2.046, 21.217], [6.466, 2.053, 22.759], [6.787, 0.303, 20.942], [4.341, 3.795, 18.687], [6.463, 9.052, 22.755], [2.654, 5.548, 21.216], [1.767, 9.13, 17.023], [1.535, 7.296, 20.93], [7.905, 9.052, 21.235], [5.448, 8.982, 19.0], [5.833, 3.723, 17.22], [2.996, 7.5, 17.016], [4.062, 0.299, 20.736], [9.283, 2.043, 22.705], [9.314, 0.29, 20.75], [9.663, 7.364, 18.6], [6.833, 1.946, 17.532], [7.856, 0.516, 14.727], [9.599, 9.796, 14.521], [6.187, 3.687, 13.554], [8.247, 0.329, 17.105], [7.138, 5.451, 15.405], [6.841, 5.593, 17.411], [7.325, 9.09, 15.357], [4.49, 4.821, 15.116], [4.322, 2.641, 15.154], [0.834, 5.422, 12.677], [1.859, 5.578, 16.92]]}, "notes_on_the_results": {"known_limit": "Where our DFT code holds a lanthanide's 4f shell in the core, it uses pslibrary's PAW files with an added f projector. That projector was set by agreement with VASP, so a repeat in VASP isn't wholly independent. "}, "run_times": ["melt and quench of 2 cells with the learned potential PET-MAD, 64 runs (155 atoms): 2,363 to 4,359 s each on 4 vCPUs (AMD EPYC, Intel Xeon).", "r²SCAN relaxation in our DFT code, 127 runs (155 atoms): 109 to 729 s each on 16 vCPUs (AMD EPYC, Intel Xeon).", "HSE06 single point in our DFT code, 4 runs (155 atoms): 402 to 594 s each on 16 vCPUs (AMD EPYC)."]}